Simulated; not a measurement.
{"formula": "Sr2ScUO6", "space_group": "P2_1/c", "property": "band gap", "method": {"name": "HSE06, without phonons or spin–orbit coupling", "program": "dft", "known_error": "We have no test on such magnets, and in our tests on four magnetic dioxides of actinides HSE06 missed the measured gap by 0.3 eV on average."}, "notes": ["Spin–orbit coupling, which is left out, splits a partly filled f shell, and may change this gap markedly.", "Coordinates of k are in the reciprocal axes of the conventional cell.", "The remaining notes are on the crystal's structure and ground state.", "The ground state's moments on uranium are the spins alone, without the orbital moments that spin–orbit coupling brings. The real moments on uranium, and their order, may be quite different, or they may vanish.", "r²SCAN+U can choose the wrong magnetic order, or give one to a crystal that really has none."], "caution": "The crystal's structure or ground state is in some doubt; see the notes after the results.", "values": {"band_gap_eV": 3.9, "gap_type": "direct", "valence_top_at": "zone-boundary point k = (0, 0.5, 0.5)", "conduction_bottom_at": "zone-boundary point k = (0, 0.5, 0.5)", "least_direct_gap_eV": 3.9, "band_gap_with_spin_orbit_eV": null, "sizes_of_the_largest_moments_within_atomic_spheres_μB": {"U": 0.88}}, "structure": {"cell": {"a": 5.85, "b": 5.916, "c": 10.137, "beta": 125.09}, "sites": [["Sr", "4e", 0.2406, 0.0366, 0.7493], ["Sc", "2a", 0, 0, 0], ["U", "2d", 0.5, 0, 0.5], ["O", "4e", 0.165, 0.2122, 0.4567], ["O", "4e", 0.2423, 0.7094, 0.4552], ["O", "4e", 0.331, 0.0242, 0.2479]], "relaxed_in": "r²SCAN+U (U = 1 eV on uranium)", "starting_structure": "a calculated one from the Alexandria database"}, "ground_state": {"method": "r²SCAN+U", "program": "dft", "energy_above_hull_meV_per_atom": 0, "band_gap_eV": 2.64, "band_gap_with_spin_orbit_eV": 2.41, "magnetic_order": "ferromagnetic", "kind_of_order_is_decided_in_this_method": false}, "notes_on_the_results": {"notes": ["Both edges belong to the majority spin.", "The valence bands are as high at Γ, to within 0.01 eV.", "HSE06 with spin–orbit coupling isn't set up here for magnets. The change that the coupling makes in r²SCAN+U would leave a gap of 3.67 eV, but what it does to this partly filled shell there needn't hold in HSE06.", "The remaining notes are on the crystal's structure and ground state.", "The magnetic order is undecided, since the lowest states are too close to rank with confidence.", "The gap depends on the order: in r²SCAN+U and on the same k-points, another state, with opposed spins and no net moment, has a gap that is 0.12 eV wider."]}, "run_times": {"this_property": ["HSE06 single point with band energies, 2 runs (20 atoms, 24 k-points, bands at 4 k-points, spin-polarised): 3.3 to 9.8 min each on 16 vCPUs.", "PBEsol+U single point, 2 runs (20 atoms, 8 k-points, spin-polarised): 9 s each on 4 vCPUs (AMD EPYC).", "PBEsol+U search for the lowest filling of the orbitals (20 atoms, 8 k-points, spin-polarised, light settings): 81 s on 4 vCPUs (AMD EPYC).", "Together these used 3.6 vCPU-hours."]}}